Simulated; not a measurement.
{"material": "amorphous SiO₂/largely crystalline HfO₂ with an oxide layer of 75% Ho and 25% Ba", "family": "dipole layers between amorphous silica and largely crystalline hafnia", "design": {"dopant": "Ba", "codopant": "Ho", "share": 75}, "added_cations_1e14_per_cm2": {"Ba": 1.81, "Ho": 5.44}, "method": "Learned potentials made this structure. NEP89 quenched the two films, and PET-MAD relaxed them, and then, with every mass set to 25 u, melted the middle of the stack at 5000 K, held it at 3200 K for 4.5 ps, cooled it to 1400 K in 9 ps and then to 100 K, and relaxed it. r²SCAN in our DFT code at 500 eV (PAW, Γ point, dipole correction) then relaxed it for up to 12 steps, towards 0.12 eV/Å. Atoms tagged 0 stayed where the potentials put them, and those tagged 2 moved as one body. The undoped stacks' and crystalline oxides' values were calculated beforehand in our DFT code, with the same PAW files. A threshold shift is the vacuum step of a blank, which is the same stack with a layer of HfO₂, less this stack's. The learned potential is poor for open 4f shells, so it melted Y in place of Ho, and only the DFT relaxation tells the two apart. There Ho is trivalent, with its 4f electrons held in the core, so their levels are left out of the gap.", "check_against_measurements": "This method missed its check: for six elements, differences between mean shifts were 0.32 V off, where 0.25 was allowed and predicting no change gives 0.44. That supports a large change's direction, and not its size. The other quantities are unchecked. No measured shift was compared for Ba. No measured shift was compared for Ho.", "limits": "There is no silicon channel, gate metal or fixed charge, and the layer was put at the interface by hand. The potentials have no explicit long-range electrostatics. PET-MAD's energies favour large dipoles more than r²SCAN's do, so it probably exaggerates differences between layers. The slab's free faces can set its gap. The melt's height is fixed by an assumed volume for each oxide, which the added thickness mostly repeats.", "note": "This is one small glass. Its step scatters from glass to glass by 0.6 to 1.2 V, depending on the layer, so only the mean of many is a prediction. A state's shares are as our DFT code divides it among the atoms, and another division would give other shares.", "caution": "Some of these results are doubtful; see the notes after them.", "zero_of_the_shifts": "The blank only adds HfO₂ to HfO₂, which should shift nothing, yet its vacuum step lies 0.26 ± 0.05 V from that of the stack with no layer, for an unknown cause. So the zero of these shifts is unsure by about that much, and those from the blank were mostly more negative than the measured ones.", "threshold_shift_of_all_cells_V": {"mean": -0.553, "standard_error": 0.078, "cells": 128, "mean_from_the_stack_with_no_layer": -0.289}, "r2SCAN": {"vacuum_step_hafnia_less_silica_eV": 0.819, "slab_gap_eV": 3.549, "highest_filled_state_shares": {"O": 0.94, "Si": 0.0, "Hf": 0.05, "Ba": 0.0, "Ho": 0.01}, "lowest_empty_state_shares": {"O": 0.68, "Si": 0.26, "Hf": 0.0, "Ba": 0.03, "Ho": 0.02}, "threshold_shift_V": -1.273, "largest_force_left_eV_per_angstrom": 0.096, "dopants": {"Ba": {"effective_coordination_number": 5.89, "oxygen_bond_angstrom": 2.709, "share_of_its_oxygens_on_Si": 0.85, "share_of_its_oxygens_on_Hf": 0.31}, "Ho": {"effective_coordination_number": 5.47, "oxygen_bond_angstrom": 2.255, "share_of_its_oxygens_on_Si": 0.47, "share_of_its_oxygens_on_Hf": 0.62}}, "Si_O_Si_bridges": 41, "oxygens_on_one_Si": 15, "O_O_bonds": 0}, "structure_from_the_learned_potentials": {"cell_angstrom": [10.5, 10.5, 30.0], "elements": "O O Si Si Si O O O Si O O Si O O Si O Si O Si Si O O O O O Si O Si O O O O Si O Si Si O O Si O O O O Si O O O O O O Si O O Si O O O O O O Si O Si O Si Si O O O Si Si O O O O O O O Hf O O Hf O Hf O Hf Hf O Hf O Hf Hf O O Hf O O O Hf O O O O O O Hf O O Hf O O Hf O O Hf O Hf O Hf O Hf Hf Hf O Hf O Hf O O O Hf O O O O O O O O O Hf O O Hf O O Ba Ho O Ho O Ho O O O Ho Ho Ho O O O Ba O", "tags": "1110001110011001101110100001111000000010001001111010111100111110101110002211112111212211122112112221222112211121111121111221221112121211221111121111111111111111111", "positions_angstrom": [[5.789, 8.563, 10.408], [9.682, 0.48, 10.898], [1.054, 7.021, 11.319], [5.177, 0.056, 7.144], [10.236, 8.836, 7.53], [8.065, 0.122, 8.843], [3.871, 2.915, 12.77], [0.462, 8.618, 11.478], [8.487, 0.804, 15.081], [1.141, 4.42, 7.923], [4.697, 5.555, 5.963], [2.252, 2.448, 12.463], [8.894, 9.863, 14.397], [2.021, 5.082, 5.559], [1.091, 3.98, 6.357], [8.221, 8.916, 11.044], [5.135, 8.419, 15.156], [6.965, 6.523, 7.107], [8.212, 10.454, 10.438], [4.593, 3.939, 9.527], [1.168, 6.397, 9.767], [5.476, 10.496, 8.707], [7.909, 6.832, 9.471], [4.266, 1.364, 6.745], [8.49, 2.088, 7.114], [3.159, 6.142, 6.089], [2.283, 10.496, 5.773], [5.516, 10.196, 10.256], [1.215, 3.528, 12.997], [2.138, 2.331, 10.831], [3.208, 4.766, 9.628], [9.384, 10.019, 6.734], [2.674, 8.983, 6.287], [4.204, 9.258, 6.864], [2.622, 1.268, 6.757], [8.585, 3.684, 6.77], [8.774, 4.814, 7.951], [2.877, 6.382, 7.676], [2.891, 1.269, 9.845], [6.706, 0.15, 6.538], [2.934, 7.616, 5.405], [1.292, 8.655, 7.118], [8.522, 2.098, 14.085], [8.154, 0.487, 7.265], [1.854, 2.555, 6.178], [6.767, 0.498, 10.979], [4.181, 2.373, 9.354], [4.275, 9.254, 14.028], [5.386, 4.187, 10.971], [9.471, 7.399, 7.337], [5.049, 4.038, 12.598], [7.084, 4.106, 6.18], [5.012, 4.383, 15.716], [7.769, 3.545, 14.358], [9.65, 1.961, 20.879], [6.633, 8.091, 14.689], [10.009, 3.853, 5.924], [5.543, 4.683, 8.327], [4.349, 7.011, 15.498], [7.203, 6.712, 11.907], [7.172, 7.694, 10.669], [4.519, 5.363, 13.372], [0.331, 9.866, 10.44], [2.164, 1.002, 8.317], [4.104, 5.487, 14.974], [2.068, 5.464, 8.74], [1.825, 10.409, 10.42], [4.08, 0.207, 10.805], [6.459, 3.52, 13.282], [8.352, 6.4, 7.969], [6.032, 5.204, 6.853], [10.206, 9.215, 9.11], [9.367, 3.292, 22.95], [1.861, 10.152, 22.332], [8.086, 9.461, 17.611], [6.96, 0.706, 15.629], [5.469, 10.197, 19.342], [7.708, 9.242, 20.736], [3.304, 8.553, 22.78], [9.942, 7.374, 14.851], [7.56, 4.394, 21.006], [6.965, 6.176, 20.111], [9.946, 8.636, 24.595], [5.736, 3.428, 21.656], [1.892, 1.557, 24.256], [3.073, 1.516, 22.594], [1.456, 10.087, 20.329], [4.949, 5.505, 21.524], [5.952, 3.617, 17.316], [4.121, 3.334, 22.746], [8.678, 1.373, 22.746], [9.091, 8.857, 19.287], [2.546, 10.478, 18.584], [6.802, 4.708, 23.491], [5.918, 10.208, 21.554], [3.184, 8.949, 20.736], [9.758, 6.986, 22.709], [7.204, 7.699, 24.522], [5.929, 6.572, 23.57], [1.197, 9.697, 16.271], [9.872, 10.127, 22.455], [1.496, 3.508, 22.457], [1.973, 8.604, 24.41], [0.363, 8.345, 20.336], [1.632, 2.615, 18.602], [0.618, 6.879, 24.17], [1.715, 6.768, 22.471], [2.048, 1.6, 20.803], [3.972, 5.463, 19.527], [2.454, 4.852, 20.733], [1.884, 4.983, 24.479], [0.929, 0.879, 17.291], [10.411, 10.49, 18.959], [8.676, 6.833, 19.547], [8.151, 2.825, 19.757], [7.11, 1.878, 21.522], [8.711, 5.196, 22.711], [2.703, 6.953, 19.171], [0.692, 3.292, 20.34], [4.972, 1.805, 17.317], [0.98, 6.428, 20.302], [3.015, 5.129, 22.771], [0.504, 3.341, 24.151], [7.243, 4.813, 18.443], [8.374, 8.495, 23.116], [9.888, 1.376, 24.438], [9.908, 8.918, 16.128], [10.237, 5.012, 21.096], [4.723, 1.519, 21.162], [7.371, 10.289, 23.114], [1.821, 4.051, 17.025], [9.908, 5.166, 24.491], [9.68, 3.486, 18.837], [5.388, 8.344, 22.333], [7.408, 6.8, 22.062], [0.89, 5.224, 18.658], [3.934, 6.719, 23.832], [4.299, 10.476, 23.018], [3.722, 4.336, 17.915], [5.386, 6.905, 19.13], [6.492, 0.177, 17.538], [1.967, 2.212, 16.183], [0.086, 4.543, 16.162], [0.68, 10.226, 24.044], [2.252, 0.94, 13.087], [8.739, 4.712, 13.791], [4.133, 1.272, 14.95], [3.786, 1.824, 19.178], [10.411, 6.177, 12.086], [0.473, 5.243, 14.135], [2.536, 5.131, 15.291], [3.986, 8.668, 18.621], [9.979, 7.685, 17.656], [5.272, 3.622, 19.699], [9.616, 0.841, 16.287], [8.337, 7.872, 13.481], [2.819, 9.418, 12.396], [9.361, 5.452, 17.698], [7.248, 1.918, 18.294], [7.452, 3.654, 15.932], [2.455, 7.256, 12.041], [8.642, 4.495, 11.258], [5.072, 9.291, 16.606]]}, "structure_after_r2SCAN": {"cell_angstrom": [10.5, 10.5, 30.0], "elements": "O O Si Si Si O O O Si O O Si O O Si O Si O Si Si O O O O O Si O Si O O O O Si O Si Si O O Si O O O O Si O O O O O O Si O O Si O O O O O O Si O Si O Si Si O O O Si Si O O O O O O O Hf O O Hf O Hf O Hf Hf O Hf O Hf Hf O O Hf O O O Hf O O O O O O Hf O O Hf O O Hf O O Hf O Hf O Hf O Hf Hf Hf O Hf O Hf O O O Hf O O O O O O O O O Hf O O Hf O O Ba Ho O Ho O Ho O O O Ho Ho Ho O O O Ba O", "tags": "1110001110011001101110100001111000000010001001111010111100111110101110002211112111212211122112112221222112211121111121111221221112121211221111121111111111111111111", "positions_angstrom": [[5.762, 8.535, 10.367], [9.668, 0.437, 10.906], [0.986, 6.989, 11.307], [5.177, 0.056, 7.144], [10.236, 8.836, 7.53], [8.065, 0.122, 8.843], [3.938, 2.818, 12.662], [0.429, 8.59, 11.469], [8.643, 0.635, 14.844], [1.141, 4.42, 7.923], [4.697, 5.555, 5.963], [2.304, 2.362, 12.431], [9.028, 9.694, 14.148], [2.021, 5.082, 5.559], [1.091, 3.98, 6.357], [8.198, 8.857, 11.014], [5.275, 8.276, 14.969], [6.965, 6.523, 7.107], [8.208, 10.399, 10.44], [4.587, 3.9, 9.494], [1.18, 6.409, 9.744], [5.476, 10.496, 8.707], [7.895, 6.828, 9.446], [4.266, 1.364, 6.745], [8.49, 2.088, 7.114], [3.159, 6.142, 6.089], [2.283, 10.496, 5.773], [5.51, 10.168, 10.25], [1.291, 3.46, 12.942], [2.138, 2.27, 10.801], [3.206, 4.734, 9.603], [9.384, 10.019, 6.734], [2.674, 8.983, 6.287], [4.204, 9.258, 6.864], [2.622, 1.268, 6.757], [8.585, 3.684, 6.77], [8.774, 4.814, 7.951], [2.877, 6.382, 7.676], [2.898, 1.214, 9.84], [6.706, 0.15, 6.538], [2.934, 7.616, 5.405], [1.292, 8.655, 7.118], [8.628, 1.935, 13.843], [8.154, 0.487, 7.265], [1.854, 2.555, 6.178], [6.765, 0.455, 10.975], [4.182, 2.336, 9.327], [4.418, 9.102, 13.822], [5.442, 4.122, 10.888], [9.471, 7.399, 7.337], [5.118, 3.935, 12.508], [7.084, 4.106, 6.18], [5.14, 4.252, 15.497], [7.882, 3.372, 14.193], [9.825, 1.755, 20.615], [6.772, 7.928, 14.53], [10.009, 3.853, 5.924], [5.543, 4.683, 8.327], [4.468, 6.893, 15.363], [7.151, 6.636, 11.842], [7.126, 7.655, 10.646], [4.596, 5.286, 13.217], [0.331, 9.845, 10.448], [2.164, 1.002, 8.317], [4.205, 5.378, 14.826], [2.068, 5.464, 8.74], [1.838, 10.337, 10.386], [4.074, 0.17, 10.789], [6.546, 3.388, 13.124], [8.352, 6.4, 7.969], [6.032, 5.204, 6.853], [10.206, 9.215, 9.11], [9.517, 3.088, 22.683], [2.011, 9.948, 22.064], [8.268, 9.295, 17.374], [7.126, 0.533, 15.412], [5.602, 10.012, 19.084], [7.848, 9.048, 20.459], [3.453, 8.349, 22.513], [10.056, 7.201, 14.688], [7.702, 4.22, 20.735], [7.113, 6.014, 19.854], [10.095, 8.432, 24.328], [5.891, 3.237, 21.395], [2.041, 1.354, 23.989], [3.222, 1.312, 22.326], [1.628, 9.894, 20.06], [5.099, 5.316, 21.249], [6.05, 3.474, 17.144], [4.27, 3.13, 22.479], [8.828, 1.169, 22.479], [9.264, 8.666, 19.059], [2.719, 10.298, 18.307], [6.952, 4.504, 23.224], [6.059, 10.01, 21.304], [3.357, 8.774, 20.458], [9.908, 6.782, 22.442], [7.354, 7.495, 24.254], [6.079, 6.368, 23.303], [1.358, 9.505, 15.999], [10.022, 9.923, 22.188], [1.646, 3.304, 22.19], [2.122, 8.4, 24.143], [0.523, 8.17, 20.097], [1.808, 2.434, 18.353], [0.768, 6.675, 23.903], [1.865, 6.564, 22.204], [2.212, 1.402, 20.534], [4.109, 5.302, 19.282], [2.596, 4.664, 20.468], [2.034, 4.779, 24.212], [1.134, 0.697, 17.021], [10.592, 10.295, 18.672], [8.848, 6.647, 19.319], [8.332, 2.649, 19.52], [7.266, 1.698, 21.258], [8.861, 4.992, 22.444], [2.844, 6.784, 18.929], [0.86, 3.088, 20.095], [5.134, 1.634, 17.097], [1.117, 6.244, 20.064], [3.165, 4.925, 22.504], [0.653, 3.137, 23.884], [7.396, 4.658, 18.202], [8.524, 8.292, 22.849], [10.037, 1.172, 24.171], [10.05, 8.758, 15.946], [10.389, 4.803, 20.833], [4.874, 1.322, 20.899], [7.521, 10.085, 22.847], [1.96, 3.883, 16.806], [10.058, 4.962, 24.224], [9.844, 3.306, 18.576], [5.538, 8.14, 22.066], [7.556, 6.608, 21.799], [1.04, 5.055, 18.397], [4.083, 6.515, 23.564], [4.449, 10.273, 22.751], [3.873, 4.188, 17.656], [5.528, 6.739, 18.866], [6.659, 0.009, 17.333], [2.168, 2.049, 15.934], [0.204, 4.358, 15.952], [0.829, 10.022, 23.777], [2.321, 0.847, 13.027], [8.821, 4.571, 13.65], [4.412, 1.148, 14.733], [3.942, 1.605, 18.939], [10.29, 6.153, 11.985], [0.54, 5.166, 14.008], [2.634, 5.045, 15.115], [4.139, 8.481, 18.366], [10.154, 7.498, 17.433], [5.408, 3.431, 19.424], [9.796, 0.678, 16.02], [8.475, 7.707, 13.336], [2.831, 9.326, 12.391], [9.51, 5.27, 17.493], [7.404, 1.725, 18.093], [7.55, 3.433, 15.753], [2.348, 7.171, 12.116], [8.49, 4.448, 11.163], [5.211, 9.172, 16.384]]}, "notes_on_the_results": {"known_limit": "Where our DFT code holds a lanthanide's 4f shell in the core, it uses pslibrary's PAW files with an added f projector. That projector was set by agreement with VASP, so a repeat in VASP isn't wholly independent. "}, "run_times": ["melt and quench of 2 cells with the learned potential PET-MAD, 64 runs (163 atoms): 2,783 to 5,676 s each on 4 vCPUs (AMD EPYC, Intel Xeon).", "r²SCAN relaxation in our DFT code, 128 runs (163 atoms): 131 to 1,271 s each on 16 vCPUs (AMD EPYC, Intel Xeon).", "HSE06 single point in our DFT code, 4 runs (163 atoms): 660 to 1,453 s each on 16 vCPUs (Intel Xeon)."]}